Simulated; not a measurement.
{"fragment": "SiBr", "formula": "SiBr", "face": "hexagonal MoSi₂(10-11)", "about": "Part of a network of reactions for the thermal atomic layer deposition of MoSi2 on itself. The slab was cut from the crystal at rev-vdW-DF2's lattice (a = 4.612, c = 6.600 Å), and is 6.8 Å thick, with its lowest 45% of atoms held and Si outermost. In rev-vdW-DF2 it had the lowest surface energy, by only 0.7%, of 24 endings of 6 low-index faces that aren't polar, each in its smallest cell, at chemical potentials midway between those of the film's equilibria with its two neighbouring solids. In rev-vdW-DF2's tests of this slab with Cl, CO and an adatom, a finer k-mesh than the energies' moved an energy of adsorption by up to 0.02 eV (1.5%), a wider cell (where the site was the same) by 0.02 eV (1.3%), and more held layers by 0.03 eV (2.0%), where the percentages are of those energies' mean size. The solid MoSi2 of a cycle's reactions is the usual form, against which this one's static energy is +0.028 eV an atom in rev-vdW-DF2. The film is taken to be this form of the crystal, though it may grow in another, or be amorphous.", "method": "Plane-wave PAW DFT. rev-vdW-DF2 made the structures and vibrations, from starts that learned potentials proposed, and r²SCAN+rVV10, optB88-vdW and RPBE are single points on those structures. optB88-vdW is close kin to rev-vdW-DF2, so their agreement shows little, and RPBE has no dispersion, so it binds large fragments too weakly. A star marks what is adsorbed. Each fragment is alone in its cell on a clean face, where a film that grows is crowded and rough. Energies are electronic, with no zero-point energy unless they say so. The slab is Mo18Si42, with its lowest 27 atoms held, in a cell of 1.07 nm² by 22.5 Å, with a dipole correction. Its k-mesh is 2×2 shifted for structures and 3×3 for energies, which are extrapolated from a Gaussian smearing of 0.2 eV. Each energy had a search for lower electronic states. rev-vdW-DF2's also tested for a magnet, and the other methods have spin only where it found one. Free molecules and solids were relaxed in rev-vdW-DF2 too, in cells and meshes of their own, and each method has one cutoff for them and the slab. Atoms count as bonded within 1.22 times the sum of their covalent radii plus 0.1 Å, and hollows of different stacking aren't told apart. Wavenumbers are with the slab held still, so by the reduced mass the stretch of a bond to one of its atoms is too low, by up to about half where that atom is much the lighter.", "search": "The learned potential PET-MAD relaxed 40 starts, which were made by docking it at random sites. It then tried 16 changes to the lowest. Another learned potential relaxed 48 more starts. DFT relaxed 4 of the proposed structures.", "known_errors": ["Against 9 binding energies of H, O and small molecules on Ru, Rh and Ir, derived from measurements, the mean absolute error was 0.33 eV (29% of the mean size) in rev-vdW-DF2, 0.49 (43%) in r²SCAN+rVV10, 0.33 (29%) in optB88-vdW and 0.29 (25%) in RPBE. In rev-vdW-DF2, all of them were too strong. RPBE's error is mostly that of NH₃ and two alkanes, which it binds too weakly or not at all. In rev-vdW-DF2, 7 differences between them of over 0.2 eV (0.61 on average) were 25% off, and 100% had the right sign. So rev-vdW-DF2 missed our pass mark (0.2 eV and 25%, with differences under 50% off and 85% right in sign). Trends between faces are barely tested. No measured case had a halogen, a precursor or a large ligand, or was on Mo or a compound.", "A random 75 early fragments were searched again, about three times as hard and from another seed. In rev-vdW-DF2 that found a state over 0.1 eV lower (3% of a mean formation energy) in 6 of them, by at most 0.8 eV. The larger ones among them had had about 50 to 65 starts on PET-MAD, where later ones have 112."], "first_starts_that_became_something_else_on_PET-MAD": {"Br* + Si*": 6}, "formation_energy_eV": {"reaction": "SiH4(g) + HBr(g) → SiBr* + 2.5 H2(g)", "rev-vdW-DF2": -1.8, "r²SCAN+rVV10": -1.83, "optB88-vdW": -1.67, "RPBE": -1.27, "range": "0.56 eV, 34% of their mean size (0.16 eV without RPBE)", "signs": "agree"}, "in_rev-vdW-DF2": {"bonded": "Si to 2 Mo and 3 Si", "bonds_to_the_slab_Å": {"Si1–Si(s)": [2.44, 2.56, 2.92], "Si1–Mo(s)": [2.59, 2.59]}, "own_bonds_Å": {"Si1–Br2": 2.25}, "bader_charge_e": -0.12, "bader_charges_e": {"Si1": 0.51, "Br2": -0.63}, "work_function_eV": {"clean": 5.07, "with_it": 5.11}, "d_band_centre_of_the_bonded_atoms_when_clean_eV": -0.19, "largest_move_of_a_slab_atom_Å": 0.27, "wavenumbers_cm-1": "42 45 126 178 217 437", "poses_and_their_eV_above_it_on_the_structures_mesh": [["Si to 2 Mo and 3 Si", 0.0], ["Si to 2 Mo and 2 Si", 0.12], ["Si to 1 Mo and 4 Si", 0.23], ["Si to 1 Mo and 3 Si", 0.32]], "structure_Å": "Si1 0.00 0.00 0.43; Br2 0.64 0.01 2.59; Mo(s) 1.28 -0.76 -1.69; Mo(s) -0.11 2.03 -1.17; Si(s) -0.88 -2.08 -0.51; Si(s) 2.34 1.45 -0.57; Si(s) -2.44 0.65 0.02"}, "run_times": ["a search for a fragment's poses with the learned potential PET-MAD (62 atoms): 148 s on 16 vCPUs (Intel Xeon).", "relaxations with a learned potential, and not DFT (62 atoms): 6 s on one shared H100.", "rev-vdW-DF2 relaxation of a slab, 5 runs (60 to 62 atoms): 35 to 133 s each on 16 vCPUs (AMD EPYC, Intel Xeon).", "rev-vdW-DF2 single point on a slab, with a search for lower electronic states, 3 runs (60 to 62 atoms): 17 to 242 s each on 16 vCPUs (AMD EPYC, Intel Xeon).", "r²SCAN+rVV10 single point on a slab, with a search for lower electronic states, 2 runs (60 to 62 atoms): 61 to 224 s each on 16 vCPUs (AMD EPYC, Intel Xeon).", "optB88-vdW single point on a slab, with a search for lower electronic states, 2 runs (60 to 62 atoms): 49 to 101 s each on 16 vCPUs (Intel Xeon).", "RPBE single point on a slab, with a search for lower electronic states, 2 runs (60 to 62 atoms): 34 to 42 s each on 16 vCPUs (Intel Xeon).", "rev-vdW-DF2 force constants of an adsorbate by finite differences in the DFT code (62 atoms): 90 s on 16 vCPUs (AMD EPYC)."]}